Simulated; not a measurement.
{"formula": "SrMg3Zn3", "space_group": "P6_3/m", "property": "orbital make-up of the electronic states", "method": {"name": "r²SCAN, with Löwdin's projections of the states", "program": "our DFT code", "known_error": "In our tests on 61 crystals, our DFT code and VASP agreed within 0.05 eV on a centre and 1 point on a share nine times in ten, but another choice of orbitals often changes a share by 10 to 60% of itself, and typically moves a centre by 0.1 eV, or by 0.3 for an early metal's d and 0.7 for a metal's p."}, "notes": ["Our DFT code projects the states on free atoms' orbitals, made orthogonal by Löwdin's method, and our own script averages over energy, so counts and shares are approximate.", "A shell's centre is the mean energy of the middle 80% of its filled states, over all its element's atoms, and its marks are the means around their 10% and 90% points. Its count includes its share of the bonds, so a formally empty shell has one too.", "In our tests against measurement (in arXiv:1505.05245 and arXiv:2007.11150), r²SCAN put the d states of Zn and Cd 1.6 to 3.2 eV too high.", "Energies are from the Fermi level, and states are counted down to −17 eV. A shell may have gaps between its marks, so its centre is a mean and needn't be a level. Weight in a distant band can pull a mark far out, and the centre too.", "Densities of states are of both spins, and are converged to about 5%, except beside narrow peaks and in dips. Those at the Fermi level are averaged over about 0.1 eV, so beside a steep edge they take in its tail.", "The empty d shell of Sr is projected on for the shares, and not for the counts.", "The d shell of Sr is wide enough to take in part of the neighbours' states, so its weight at the Fermi level can be too high."], "caution": "Some of these results are doubtful; see the notes after them.", "values": {"filled_shells": {"Zn 3d": {"electrons_per_atom": 10.0, "centre_eV": -7.57, "lower_mark_eV": -7.8, "upper_mark_eV": -7.3}}, "states_at_the_fermi_level_per_eV_per_atom": 0.52, "mean_states_per_eV_per_atom_in_ranges_from_the_fermi_level": {"−1.5 to 0 eV": 0.39, "−0.3 to 0 eV": 0.38, "0 to 0.3 eV": 0.5, "0 to 1.5 eV": 0.41}, "shares_at_the_fermi_level_percent": {"Sr 4d": 24, "Zn 3d": 1, "the rest": 75}, "states_at_the_fermi_level_per_eV_per_atom_of_its_element": {"Sr 4d": 0.87, "Zn 3d": 0.006}}, "structure": {"cell": {"a": 8.761, "c": 4.652}, "sites": [["Sr", "2c", "1/3", "2/3", 0.25], ["Mg", "6h", 0.2606, 0.0334, 0.25], ["Zn", "6h", 0.4589, 0.4008, 0.25]], "relaxed_in": "r²SCAN", "starting_structure": "a calculated one from the Alexandria database"}, "ground_state": {"method": "r²SCAN", "program": "our DFT code", "energy_above_hull_meV_per_atom": 98, "magnetic_order": "none"}, "notes_on_the_results": {"notes": ["Within 1.5 eV of the Fermi level the density of states, per eV and atom and averaged over about 0.1 eV, is highest (0.55) at +0.05 eV. Within 1.5 eV of the Fermi level it is lowest (0.31) at +0.95 eV.", "The rest of the states lies in shells that aren't named, such as most elements' outer s, or in no orbital, as between the atoms. At the Fermi level it is so large that the named shells are a poor description. Most metals' empty p shells aren't projected on, so their neighbours' counts and shares take in part of that weight."]}, "run_times": {"this_property": ["Our DFT code, r²SCAN single point with density of states, 2 runs (14 atoms, 200 k-points, 1,134-point k-mesh for the density of states): 23 to 25 s each on 16 vCPUs (Intel Xeon).", "Of these, the runs added for the analysis of the shells (methods run: r²SCAN) used 6.1 vCPU-minutes.", "Of these, the runs added for the analysis of the Fermi level (methods run: r²SCAN) used 6.7 vCPU-minutes.", "A calculation may also rest on runs that weren't added for it."]}}